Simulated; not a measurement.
{"formula": "CaP2O6", "space_group": "P2_1/c", "property": "orbital make-up of the electronic states", "method": {"name": "r²SCAN, with Löwdin's projections of the states", "program": "our DFT code", "known_error": "In our tests on 61 crystals, our DFT code and VASP agreed within 0.05 eV on a centre and 1 point on a share nine times in ten, but another choice of orbitals often changes a share by 10 to 60% of itself, and typically moves a centre by 0.1 eV, or by 0.3 for an early metal's d and 0.7 for a metal's p."}, "notes": ["Our DFT code projects the states on free atoms' orbitals, made orthogonal by Löwdin's method, and our own script averages over energy, so counts and shares are approximate.", "A shell's centre is the mean energy of the middle 80% of its filled states, over all its element's atoms, and its marks are the means around their 10% and 90% points. Its count includes its share of the bonds, so a formally empty shell has one too.", "Energies are from the valence-band top, and states are counted down to −12 eV. A shell may have gaps between its marks, so its centre is a mean and needn't be a level. Weight in a distant band can pull a mark far out, and the centre too.", "The shares of the highest filled and the lowest empty state are means over any states that are degenerate with them. Those within 0.3 eV can differ, since a flatter band nearby can outweigh that state.", "The empty d shell of Ca is projected on for the shares, and not for the counts.", "The d shell of Ca is wide enough to take in part of the neighbours' states, so its weight in the filled states can be too high.", "The remaining notes are on the crystal's structure and ground state.", "The gap in r²SCAN is typically 20 to 30% too narrow, by our tests."], "caution": "Some of these results are doubtful; see the notes after them.", "values": {"filled_shells": {"P 3p": {"electrons_per_atom": 1.1, "centre_eV": -5.55, "lower_mark_eV": -10.0, "upper_mark_eV": -1.9}, "O 2p": {"electrons_per_atom": 5.1, "centre_eV": -2.66, "lower_mark_eV": -6.8, "upper_mark_eV": -0.5}}, "shares_within_0.3_eV_of_the_valence_band_top_percent": {"O 2p": 96, "P 3p": 1, "Ca 3d": 1, "the rest": 2}, "shares_within_0.3_eV_of_the_conduction_band_bottom_percent": {"Ca 3d": 12, "O 2p": 3, "P 3p": 1, "the rest": 84}, "shares_of_the_highest_filled_state_percent": {"O 2p": 97, "P 3p": 1, "the rest": 2}, "shares_of_the_lowest_empty_state_percent": {"Ca 3d": 10, "O 2p": 2, "the rest": 88}}, "structure": {"cell": {"a": 7.002, "b": 7.732, "c": 16.988, "beta": 90.39}, "sites": [["Ca", "4e", 0.0174, 0.1348, 0.3282], ["Ca", "4e", 0.4759, 0.6132, 0.1035], ["P", "4e", 0.1403, 0.1996, 0.537], ["P", "4e", 0.2187, 0.0085, 0.145], ["P", "4e", 0.2673, 0.7138, 0.9115], ["P", "4e", 0.3717, 0.5004, 0.3051], ["O", "4e", 0.0579, 0.0658, 0.1952], ["O", "4e", 0.0819, 0.7417, 0.9626], ["O", "4e", 0.1797, 0.0548, 0.5931], ["O", "4e", 0.1948, 0.1782, 0.4531], ["O", "4e", 0.2231, 0.676, 0.6187], ["O", "4e", 0.2334, 0.1234, 0.0669], ["O", "4e", 0.24, 0.5928, 0.8436], ["O", "4e", 0.2977, 0.5926, 0.3835], ["O", "4e", 0.2994, 0.5802, 0.2312], ["O", "4e", 0.3427, 0.1886, 0.8182], ["O", "4e", 0.4084, 0.0543, 0.1916], ["O", "4e", 0.4254, 0.661, 0.9662]], "relaxed_in": "r²SCAN", "starting_structure": "a measured one from the Crystallography Open Database"}, "ground_state": {"method": "r²SCAN", "program": "our DFT code", "energy_above_hull_meV_per_atom": 0, "magnetic_order": "none"}, "notes_on_the_results": {"notes": ["What a shell has below the lowest energy that is counted, as in the 2s bands of N, O and F, is left out, so its count can be short. That limit may run through a band here, so the marks and centres of P 3p may depend on it.", "The rest of the states lies in shells that aren't named, such as most elements' outer s, or in no orbital, as between the atoms. At the conduction-band bottom it is so large that the named shells are a poor description. Most metals' empty p shells aren't projected on, so their neighbours' counts and shares take in part of that weight."]}, "run_times": {"this_property": ["Our DFT code, r²SCAN single point with density of states, 2 runs (72 atoms, 48 k-points, 224-point k-mesh for the density of states): 4.2 min each on 16 vCPUs (AMD EPYC).", "Of these, the runs added for the analysis of the shells (methods run: r²SCAN) used 67 vCPU-minutes.", "Of these, the runs added for the analysis of the band edges (methods run: r²SCAN) used 67 vCPU-minutes.", "A calculation may also rest on runs that weren't added for it."]}}